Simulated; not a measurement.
{"formula": "Sr2SnSe3F2", "space_group": "Pnma", "property": "relaxed structure and formation energy", "method": {"name": "r²SCAN", "program": "dft", "known_error": "On compounds other than oxides and halides in our tests, it missed measured formation enthalpies by 0.06 eV per atom and volumes by 1.6% on average. Its competing phases and elements may have used one too. Put on one zero, their energies agreed within 0.13 meV per atom in nine of ten, but about one magnetic run in fifty ended in another state."}, "notes": ["A learned potential took the relaxation's first steps, and DFT finished it. No distortion of lower symmetry was looked for, except any that an order of spins or orbitals brings, so the crystal may be unstable against one.", "The values with spin–orbit coupling rest on a further run, with no atom moved. All the others leave it out.", "The hull is built from a list of measured and predicted phases of these elements, in the same method. Most of those were relaxed by a learned potential and then loosely by DFT, which in a few left the potential's cell as it was.", "A label such as Se1 counts that element's sites, in the structure's order.", "Our list of phases has no other structure of this formula, so none was compared.", "The gap in r²SCAN is typically 20 to 30% too narrow, by our tests.", "With spin–orbit coupling a gap in r²SCAN is usually too narrow, so it needn't be nearer the real one than the gap without."], "caution": "Some of these results are doubtful; see the notes after them.", "values": {"formation_energy_eV_per_atom": -2.354, "energy_above_hull_meV_per_atom": 0, "cohesive_energy_eV_per_atom": 4.38, "band_gap_eV": 1.91, "gap_is_direct": true, "least_direct_gap_eV": 1.91, "density_g_per_cm3": 5.14, "volume_Å3_per_atom": 22.99, "magnetic_order": "none", "formation_energy_with_spin_orbit_eV_per_atom": -2.352, "band_gap_with_spin_orbit_eV": 1.8, "least_direct_gap_with_spin_orbit_eV": 1.8, "dimensions_of_bonding": 3, "is_polar": false, "nearest_neighbours_Å": {"Sn–Se": 2.49, "Sr–F": 2.54}, "neighbours": {"Sr": "4 F (1 at 2.54, 2 at 2.55 and 1 at 2.57 Å) and 5 Se at 3.25 to 3.53 Å [1 more Se at 3.87 Å]", "Sn": "4 Se (2 at 2.49, 1 at 2.57 and 1 at 2.59 Å) [SnSe₄, with angles of 99, 103, 112 and 139°]", "Se1": "2 Sn at 2.57 and 2.59 Å (92° apart) and 2 Sr at 3.53 Å", "Se2": "1 Sn at 2.49 Å and 4 Sr at 3.25 to 3.34 Å", "F": "4 Sr (1 at 2.54, 2 at 2.55 and 1 at 2.57 Å)"}, "shortest_distances_of_other_pairs_Å": {"Sn–Sn": 3.72}, "lowest_mixture_of_other_formulas": [{"formula": "SrF2", "space_group": "Fm-3m", "share_of_atoms": 0.375, "formation_energy_eV_per_atom": -4.24, "structure_is_from": "the Materials Project"}, {"formula": "SnSe2", "space_group": "P-3m1", "share_of_atoms": 0.375, "formation_energy_eV_per_atom": -0.426, "structure_is_from": "the Materials Project"}, {"formula": "SrSe", "space_group": "Fm-3m", "share_of_atoms": 0.25, "formation_energy_eV_per_atom": -2.376, "structure_is_from": "the Materials Project"}], "energy_above_that_mixture_meV_per_atom": -10}, "measured": ["Measured at an unlisted temperature: a = 6.108 Å, b = 19.453 Å and c = 6.105 Å (Kabbour et al., Inorganic Chemistry, 2005; COD 4300591). The relaxed volume is 1.4% larger. In the measured cell, the relaxed fractional coordinates put every atom within 0.06 Å of its measured place.", "Measured on Sr2SnSe3F2 (orthorhombic): band gap 2.24 eV.", "Measured: volume 22.67 Å³/atom (diffraction)."], "structure": {"cell": {"a": 6.154, "b": 19.469, "c": 6.141}, "sites": [["Sr", "8d", 0.2458, 0.0688, 0.0042], ["Sn", "4c", 0.3517, 0.25, 0.4205], ["Se", "4c", 0.263, 0.25, 0.009], ["Se", "8d", 0.2418, 0.1301, 0.5122], ["F", "8d", 0.0013, 0.0007, 0.7465]], "relaxed_in": "r²SCAN", "before_relaxation": {"source": "a measured one from the Crystallography Open Database", "space_group": "Pnma", "cell": {"a": 6.108, "b": 19.453, "c": 6.105}, "sites": [["Sr", "8d", 0.2449, 0.0695, 0.0029], ["Sn", "4c", 0.3508, 0.25, 0.4236], ["Se", "4c", 0.2638, 0.25, 0.0024], ["Se", "8d", 0.2475, 0.1313, 0.507], ["F", "8d", 0.0062, 0.0003, 0.7458]]}}, "notes_on_the_results": {"notes": ["Through its 5 Se and 4 F, Sr shares faces with 4 Sr, edges with 4 Sr and 2 Sn, and corners with 5 Sr and 2 Sn. Through its 4 Se, Sn shares edges with 4 Sr, and corners with 4 Sr and 2 Sn (Sn–Se–Sn 92°).", "The formation energy is relative to fcc Sr (ferromagnetic in r²SCAN, unlike the real metal; the moments lower that metal by about 8 meV per Sr atom), grey Sn, trigonal Se and F₂ molecules.", "The relaxed crystal is itself among the listed phases, one from the Materials Project, and the Materials Project or the COD lists a sample in its space group.", "No moments survive from a start with parallel spins.", "The band gap is direct, at Γ.", "Its band edges weren't searched for again with spin–orbit coupling, so its gap with that may be too wide."]}, "run_times": {"relaxation_and_ground_state": ["The learned potential PET-MAD, first guess at the structure, which DFT may not use (32 atoms): 13 s on 4 vCPUs (AMD EPYC).", "r²SCAN single point, 2 runs (32 atoms, 12 k-points): 30 s and 46 s (spin-polarised) on 4 vCPUs (AMD EPYC).", "r²SCAN single point (32 atoms, 50 k-points): 20 s on 16 vCPUs (AMD EPYC).", "r²SCAN relaxation (32 atoms, 12 k-points, 5 steps): 18 s on 16 vCPUs (AMD EPYC).", "r²SCAN single point with band energies (32 atoms, 12 k-points, bands at 48 k-points): 49 s on 16 vCPUs (AMD EPYC).", "r²SCAN single point with band energies (32 atoms, 12 k-points, bands at 4 k-points): 27 s on 4 vCPUs (AMD EPYC).", "r²SCAN+SOC single point with band energies (32 atoms, 12 k-points, bands at 13 k-points): 57 s on 16 vCPUs (AMD EPYC).", "Together these used 46 vCPU-minutes."]}}